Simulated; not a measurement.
{"formula": "YbPtGa", "space_group": "Pnma", "property": "Bader charges", "method": {"name": "r²SCAN, with Bader's analysis of the density", "program": "our DFT code", "known_error": "In our tests on over 100 crystals, our DFT code's and VASP's mean charges of an element differed by 0.01 e in the median, and by about 0.3 e at most, in perchlorates, where our DFT code's match a calculation with all the electrons."}, "notes": ["A Bader charge is not an oxidation state: in a salt it's usually smaller, and in an alloy it also counts how the atoms share the space.", "Our own script averages the atoms' charges, and gives any maximum of the density on a bond between two like atoms of a non-metal or metalloid to those atoms.", "Electrons between the atoms, as in an electride, count as an atom's unless the density has a maximum there.", "The values leave out spin–orbit coupling.", "The remaining notes are on the crystal's structure and ground state.", "r²SCAN binds trivalent Yb too weakly, by about 0.6 eV for each Yb atom beyond its usual error, and divalent YbCl₂ by 0.4, in our tests against measurement. It also puts Yb's filled 4f levels too high, which narrows the gap of a compound of divalent Yb or closes it."], "caution": "The crystal's structure or ground state is in some doubt; see the notes after the results.", "structure": {"cell": {"a": 6.918, "b": 4.364, "c": 7.638}, "sites": [["Yb", "4c", 0.0166, 0.25, 0.1914], ["Pt", "4c", 0.2818, 0.25, 0.8953], ["Ga", "4c", 0.1652, 0.25, 0.5734]], "relaxed_in": "r²SCAN", "starting_structure": "a calculated one from the Materials Project"}, "values": {"mean_charges_e": {"Yb": 1.45, "Pt": -1.65, "Ga": 0.2}, "mean_basin_volumes_Å3": {"Yb": 15.4, "Pt": 26.4, "Ga": 15.8}}, "ground_state": {"method": "r²SCAN", "program": "our DFT code", "energy_above_hull_meV_per_atom": 0, "magnetic_order": "none"}, "notes_on_the_results": {"notes": ["The remaining notes are on the crystal's structure and ground state.", "Learned potentials relaxed some other structures of this formula and put them higher, and DFT didn't calculate them, so one may still be lower.", "Spin–orbit coupling takes the ground state's density of states at the Fermi level from 0.95 to 1.62 per eV per atom. So large a change may come from a sharp peak, and is then unreliable."]}, "run_times": {"this_property": ["Our DFT code, r²SCAN single point with Bader charges (12 atoms, 400 k-points): 23 s on 16 vCPUs (AMD EPYC)."]}}